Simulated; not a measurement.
{"formula": "ErHCl", "space_group": "R-3m", "property": "Seebeck coefficient against doping and temperature", "of": {"carriers": "holes"}, "method": {"name": "Boltzmann equation at a constant relaxation time, on HSE06's bands without spin–orbit coupling, as our own script fitted them to its levels and r²SCAN's", "program": "Our DFT code and BoltzTraP2 26.3.1", "known_error": "In our tests on five undoped semimetals at 300 K, it had the wrong sign in two, and missed the measured coefficients by 8 to 79 μV/K, while it gave another, Fe₂VAl, a false gap of about 1 eV. In later tests with our DFT code on ScAs and WSi₂, whose bands overlap by over 1 eV, it had the right signs, and missed their small coefficients by up to 7 μV/K. Our only test on a doped crystal whose bands overlap by over 0.1 eV in r²SCAN was Cu₃SbSe₄, which is really a semiconductor, and there it missed measured coefficients by up to 370 μV/K. Those tests were with spin–orbit coupling."}, "notes": ["BoltzTraP2 interpolated the bands from 552 k-points that symmetry leaves distinct, and misses further points near the edges by about 1 meV.", "Each mass is that of one parabolic band with as many holes and the same conductivity or Seebeck coefficient. Those are of the holes alone, and count the undoped crystal's own among them.", "While one sign of carrier conducts, the coefficient depends on how the relaxation time changes with energy, and not on its length. The second set of values has scattering in proportion to the density of states, which in doped crystals missed measurements by more, nearly always falling short, and sometimes had the wrong sign. Among undoped semimetals it had the measured sign in CoSi, NbP, NbAs, TaAs and ScAs, but on r²SCAN's bands not in Fe₂VAl.", "Doping only moves the Fermi level in the static crystal's bands, which is crude at 10²¹ per cm³. Phonon drag and polarons are left out, and whether the crystal can be so doped or so heated isn't calculated.", "The remaining notes are on the crystal's structure and ground state.", "Er is calculated as trivalent, with its 4f electrons held in the core, so their moment and levels are left out. Its PAW file is pslibrary's, regenerated with an added f projector that was set by agreement with VASP."], "caution": "Some of these results are doubtful; see the notes after them.", "values": {"net_doping_per_cm3": [1e+18, 1e+19, 1e+20, 1e+21], "seebeck_coefficient_microvolt_per_K": {"300 K": [-22, -22, -20, 6], "600 K": [-30, -30, -27, 12], "900 K": [-33, -32, -28, 16]}, "seebeck_coefficient_with_scattering_by_density_of_states_microvolt_per_K": {"300 K": [60, 62, 74, 0], "600 K": [101, 101, 101, 2], "900 K": [94, 93, 90, 6]}, "seebeck_coefficient_by_axis_microvolt_per_K": {"a": {"300 K": [-21, -21, -19, 6], "600 K": [-29, -29, -26, 12], "900 K": [-32, -31, -27, 16]}, "c": {"300 K": [-52, -53, -66, 16], "600 K": [-90, -91, -105, -3], "900 K": [-112, -113, -126, -132]}}, "conductivity_over_relaxation_time_1e18_per_ohm_m_s": {"300 K": [49, 49, 47, 56], "600 K": [50, 50, 48, 56], "900 K": [52, 52, 50, 56]}, "conductivity_over_relaxation_time_by_axis_1e18_per_ohm_m_s": {"a": {"300 K": [71, 71, 69, 84], "600 K": [74, 73, 71, 83], "900 K": [77, 76, 75, 83]}, "c": {"300 K": [3.4, 3.4, 3.0, 0.072], "600 K": [2.6, 2.5, 2.3, 0.076], "900 K": [2.1, 2.0, 1.8, 0.11]}}, "undoped_seebeck_coefficient_microvolt_per_K": {"300 K": -22, "600 K": -30, "900 K": -33}, "undoped_seebeck_coefficient_with_scattering_by_density_of_states_microvolt_per_K": {"300 K": 60, "600 K": 101, "900 K": 94}, "undoped_seebeck_coefficient_by_axis_microvolt_per_K": {"a": {"300 K": -21, "600 K": -29, "900 K": -32}, "c": {"300 K": -51, "600 K": -89, "900 K": -112}}, "undoped_conductivity_over_relaxation_time_1e18_per_ohm_m_s": {"300 K": 49, "600 K": 50, "900 K": 52}, "undoped_conductivity_over_relaxation_time_by_axis_1e18_per_ohm_m_s": {"a": {"300 K": 71, "600 K": 74, "900 K": 77}, "c": {"300 K": 3.4, "600 K": 2.6, "900 K": 2.1}}, "undoped_carriers_of_each_sign_per_cm3": {"300 K": 4.4e+20, "600 K": 4.7e+20, "900 K": 5.1e+20}, "fermi_level_below_the_valence_band_top_eV": {"300 K": [0.48, 0.49, 0.5, 0.9], "600 K": [0.5, 0.5, 0.52, 0.9], "900 K": [0.53, 0.53, 0.55, 0.9]}, "conductivity_mass_in_electron_masses": {"300 K": [0.37, 0.37, 0.37, 0.51], "600 K": [0.38, 0.38, 0.38, 0.51], "900 K": [0.39, 0.39, 0.4, 0.51]}, "seebeck_mass_in_electron_masses": {"300 K": [0.25, 0.25, 0.24, 0.2], "600 K": [0.25, 0.25, 0.24, 0.2], "900 K": [0.25, 0.25, 0.24, 0.2]}, "highest_power_factor_over_relaxation_time_1e10_W_per_m_K2_s": {"300 K": 0.29, "600 K": 0.83, "900 K": 1.4}, "doping_at_that_power_factor_per_cm3": {"300 K": 7e+20, "600 K": 9e+20, "900 K": 1e+21}, "seebeck_coefficient_at_that_power_factor_microvolt_per_K": {"300 K": 8, "600 K": 13, "900 K": 16}, "overlap_of_these_bands_eV": 0.58}, "structure": {"cell": {"a": 3.676, "c": 26.955}, "sites": [["Er", "6c", 0, 0, 0.1172], ["H", "6c", 0, 0, 0.1971], ["Cl", "6c", 0, 0, 0.3885]], "relaxed_in": "r²SCAN+rVV10", "starting_structure": "a measured one from the Crystallography Open Database"}, "ground_state": {"method": "r²SCAN+rVV10", "program": "our DFT code", "energy_above_hull_meV_per_atom": 0, "magnetic_order_without_4f_moments": "none"}, "notes_on_the_results": {"notes": ["The bands are r²SCAN's, corrected by a fit to HSE06's own levels at 62 k-points. Near the edges the fit misses a point that is left out of it by about 1 meV, on average.", "The bands have an overlap of 0.58 eV, against an overlap of 0.61 eV in r²SCAN. A narrow gap or an overlap can change much with the method, and these results with it. The 4f electrons of Er are held in the core. That leaves out their moments, which would scatter the carriers, and their levels, which may lie in the gap and trap them.", "Within 0.3 eV of their top, the valence bands have maxima at the zone-boundary point k = (0, 0, 1.5) (one valley). Here k is in the reciprocal axes of the conventional cell. Valleys with a barrier of under 15 meV between them count as one.", "These bands leave out spin–orbit coupling, which our DFT code can't give with the PAW files that we made to hold 4f in the core. It would change the coefficient wherever it splits or moves a band's edge. In VASP's r²SCAN, the bands have an overlap of 0.52 eV with it, and an overlap of 0.61 eV without.", "If the real crystal has a gap, even HSE06 may leave it too narrow or closed, since the structure was relaxed without one, which can move the bonds that set it.", "The undoped crystal's own electrons and holes change the coefficient by 10 μV/K or more up to 10²⁰ per cm³ at 300 K, up to 10²⁰ at 600 K and up to 10²⁰ at 900 K, and the second set's often at heavier doping and lower temperature too. Those values, of which some even have their sign reversed, hang on the overlap, and on giving electrons and holes the same relaxation time.", "The undoped values hang on the overlap, and the coefficient above all on the assumption that electrons and holes have the same relaxation time. At 300, 600 and 900 K the two sets disagree even in its sign, so the bands alone don't settle it.", "The values without an axis are for grains of all orientations side by side. It can conduct under 5% as well along c as it does at best, so the coefficient there is of little use, and a few carriers of the other sign can set it.", "The highest power factor is sought among the dopings of 10¹⁷ to 10²¹ per cm³ that give the coefficient the carriers' own sign, and leave the Fermi level within 0.5 eV of the overlap. At 900 K it is still rising at one of those limits. At 300, 600 and 900 K its coefficient is under 100 μV/K in size, so the carriers' own conduction of heat would leave a poor thermoelectric."]}, "run_times": {"this_property": ["Our DFT code, r²SCAN single point, 2 runs (6 atoms): 5 s (100 k-points) and 11 s (1,024 k-points) on 4 vCPUs (AMD EPYC).", "Our DFT code, r²SCAN single point with band energies, 8 runs (6 atoms): from 7 s (512 k-points, bands at 19 k-points) to 18 s (578 k-points, bands at 282 k-points) on 4 vCPUs (AMD EPYC), summing to 94 s.", "Our DFT code, r²SCAN single point with band energies (6 atoms, 512 k-points, bands at 713 k-points): 9 s on 16 vCPUs (AMD EPYC).", "Gaussian-process model of a hybrid's correction to the bands, 3 runs: 1 to 2 s each on 4 vCPUs (AMD EPYC), summing to 5 s.", "Our DFT code, HSE06 single point with band energies, 2 runs (6 atoms, 100 k-points, light settings): 2.0 min (bands at 20 k-points) and 2.7 min (bands at 28 k-points) on 16 vCPUs (AMD EPYC).", "BoltzTraP2, band interpolation and Boltzmann transport (6 atoms, 5 bands, 552 irreducible k-points): 7 s on 4 vCPUs (AMD EPYC).", "BoltzTraP2, band interpolation and search for valleys (6 atoms, 5 bands, 552 irreducible k-points): 6 s on 4 vCPUs (AMD EPYC).", "Together these used 86 vCPU-minutes."]}}